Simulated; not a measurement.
{"formula": "Na2Ti2Sb2O", "space_group": "I4/mmm", "property": "relaxed structure and ground state", "method": {"name": "vdW-DF-cx", "program": "VASP 6.6.1", "in_general": "The crystal is relaxed with density functional theory in VASP, a plane-wave PAW code, using vdW-DF-cx, a nonlocal van der Waals functional, with spin. DFT starts from a learned potential's guess (PET-MAD or PET-OMat) where that lies near the starting structure, and from the starting structure too where the guess goes far. A few collinear magnetic orders are tried wherever a moment survives, and the relaxation keeps the starting symmetry unless such an order lowers it. All this is at 0 K, for perfectly ordered crystals, without zero-point energy, spin–orbit coupling or a Hubbard U. VASP gives the energies, forces and stresses, and our own optimiser moves the atoms and the cell, with the stress corrected for the finite cutoff."}, "structure": {"cell": {"a": 4.105, "c": 16.725}, "sites": [["Na", "4e", 0, 0, 0.1837], ["Ti", "4c", 0, 0.5, 0], ["Sb", "4e", 0, 0, 0.3797], ["O", "2a", 0, 0, 0]], "relaxed_in": "vdW-DF-cx", "starting_structure": "a measured one from the Crystallography Open Database", "before_relaxation": {"space_group": "I4/mmm", "cell": {"a": 4.153, "c": 16.56}, "sites": [["Na", "4e", 0, 0, 0.1812], ["Ti", "4c", 0, 0.5, 0], ["Sb", "4e", 0, 0, 0.3785], ["O", "2a", 0, 0, 0]]}}, "values": {"volume_Å3_per_atom": 20.13, "density_g_per_cm3": 4.73, "formation_energy_eV_per_atom": -1.134, "band_gap_eV": 0.0, "magnetic_order": "none"}, "measured": ["Measured at an unlisted temperature: a = 4.153 Å and c = 16.560 Å (Ozawa et al., Journal of Solid State Chemistry 153, 275, 2000; COD 1521710). The relaxed volume is 1.3% smaller. In the measured cell, the relaxed fractional coordinates put every atom within 0.05 Å of its measured place."], "notes_on_the_results": {"notes": ["Relaxed Na₂Ti₂Sb₂O: space group I4/mmm, 7 atoms in the primitive cell, 20.13 Å³ per atom, 4.73 g/cm³", "Neighbours: Na has 1 O at 3.07 Å and 5 Sb (4 at 3.09 and 1 at 3.28 Å). Ti has 2 O at 2.05 Å (180° apart), 4 Sb at 2.87 Å and 4 Ti at 2.90 Å. Sb has 4 Ti at 2.87 Å and 5 Na (4 at 3.09 and 1 at 3.28 Å). O has 4 Ti at 2.05 Å and 2 Na at 3.07 Å [OTi₄ square]. The shortest Na–Na distance is 3.65 Å and Na–Ti 3.69 Å.", "Formation energy: −1.134 eV per atom, from bcc Na (space group Im-3m), ω-Ti (space group P6/mmm; vdW-DF-cx puts this form 14 meV per atom lower than hcp Ti), rhombohedral Sb (space group R-3m) and O₂ molecules.", "Magnetism: no moments. The relaxation ended with a net 0.12 μB in its cell of 7 atoms, which counts as only a trace, so the final run had no spin.", "Band gap (vdW-DF-cx): none, so it is a metal. The density of states at the Fermi level, averaged over about 0.1 eV, is 0.61 per eV per atom."]}, "run_times": {"this_calculation": ["VASP, vdW-DF-cx single point, 2 runs (7 atoms): 52 s (75 k-points, spin-polarised, light settings) and 68 s (400 k-points) on 16 vCPUs (AMD EPYC).", "The learned potential PET-OMat, finite-difference Hessian to precondition DFT's relaxation, 2 runs (7 atoms): 8 to 13 s each on 4 vCPUs.", "VASP, vdW-DF-cx relaxation, 2 runs (7 atoms, 147 k-points, spin-polarised, 4 steps): 4.1 to 6.5 min each on 16 vCPUs (Intel Xeon).", "VASP, vdW-DF-cx single point with band energies (7 atoms, 400 k-points, bands at 87 k-points): 1.8 min on 16 vCPUs (AMD EPYC).", "Together these used 3.8 vCPU-hours."]}}